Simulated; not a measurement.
{"formula": "KZn4(PO4)3", "space_group": "Pccn", "property": "electric field gradients and quadrupole couplings", "method": {"name": "r²SCAN", "program": "dft", "known_error": "In our tests on 74 crystals, 83 quadrupole couplings of various elements lay typically 10% from the measured ones, and within 25% four times in five, though small ones can be far off."}, "notes": ["The gradients are for atoms at rest. Vzz is the tensor's principal value of largest size. A coupling is the size of eQVzz/h, for the isotope's tabulated quadrupole moment Q (Stone, IAEA, INDC(NDS)-0833, 2021). A site's number counts its element's sites in the structure's order.", "The remaining notes are on the crystal's structure and ground state.", "The gap in r²SCAN is typically 20 to 30% too narrow, by our tests."], "caution": "Some of these results are doubtful; see the notes after them.", "values": {"sites": {"K": {"Vzz_1e21_V_per_m2": -0.91, "asymmetry": 0.19, "isotope": "39K", "quadrupole_coupling_size_MHz": 1.32, "highest_NQR_line_MHz": 0.665}, "Zn1": {"Vzz_1e21_V_per_m2": 4.23, "asymmetry": 0.76, "Vzz_axis": "at 89° to its shortest bond (to O)", "isotope": "67Zn", "quadrupole_coupling_size_MHz": 12.5, "highest_NQR_line_MHz": 3.44}, "Zn2": {"Vzz_1e21_V_per_m2": 5.22, "asymmetry": 0.51, "Vzz_axis": "at 79° to its shortest bond (to O)", "isotope": "67Zn", "quadrupole_coupling_size_MHz": 15.4, "highest_NQR_line_MHz": 4.41}, "P1": {"Vzz_1e21_V_per_m2": 2.42, "asymmetry": 0.53}, "P2": {"Vzz_1e21_V_per_m2": 2.68, "asymmetry": 0.1}, "O1": {"Vzz_1e21_V_per_m2": 9.12, "asymmetry": 0.43, "isotope": "17O", "quadrupole_coupling_size_MHz": 5.65, "highest_NQR_line_MHz": 1.64}, "O2": {"Vzz_1e21_V_per_m2": 9.96, "asymmetry": 0.25, "isotope": "17O", "quadrupole_coupling_size_MHz": 6.16, "highest_NQR_line_MHz": 1.83}, "O3": {"Vzz_1e21_V_per_m2": 9.5, "asymmetry": 0.41, "isotope": "17O", "quadrupole_coupling_size_MHz": 5.88, "highest_NQR_line_MHz": 1.71}, "O4": {"Vzz_1e21_V_per_m2": 9.17, "asymmetry": 0.93, "isotope": "17O", "quadrupole_coupling_size_MHz": 5.67, "highest_NQR_line_MHz": 1.52}, "O5": {"Vzz_1e21_V_per_m2": 10.0, "asymmetry": 0.38, "isotope": "17O", "quadrupole_coupling_size_MHz": 6.2, "highest_NQR_line_MHz": 1.81}, "O6": {"Vzz_1e21_V_per_m2": 9.12, "asymmetry": 0.88, "isotope": "17O", "quadrupole_coupling_size_MHz": 5.64, "highest_NQR_line_MHz": 1.52}}}, "structure": {"cell": {"a": 8.166, "b": 13.817, "c": 9.625}, "sites": [["K", "4c", 0.25, 0.25, 0.1915], ["Zn", "8e", 0.0868, 0.6454, 0.4967], ["Zn", "8e", 0.1056, 0.5509, 0.1922], ["P", "4d", 0.25, 0.75, 0.2538], ["P", "8e", 0.2449, 0.0657, 0.4335], ["O", "8e", 0.0968, 0.7378, 0.3428], ["O", "8e", 0.1181, 0.0876, 0.3212], ["O", "8e", 0.1322, 0.1498, 0.9358], ["O", "8e", 0.1593, 0.5293, 0.3919], ["O", "8e", 0.1674, 0.0528, 0.5758], ["O", "8e", 0.2362, 0.6601, 0.6555]], "relaxed_in": "r²SCAN", "starting_structure": "a measured one from the Crystallography Open Database"}, "ground_state": {"method": "r²SCAN", "program": "dft", "energy_above_hull_meV_per_atom": 0, "magnetic_order": "none"}, "notes_on_the_results": {"notes": ["Where the asymmetry is near 1, Vzz's sign and axis say little."]}, "run_times": {"this_property": ["r²SCAN single point with electric field gradients (80 atoms, 36 k-points): 64 s on 16 vCPUs (Intel Xeon)."]}}